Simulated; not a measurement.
{"formula": "SnNTe", "space_group": "P2_1/c", "property": "orbital make-up of the electronic states", "method": {"name": "r²SCAN+rVV10, with Löwdin's projections of the states", "program": "our DFT code", "known_error": "In our tests on 61 crystals, our DFT code and VASP agreed within 0.05 eV on a centre and 1 point on a share nine times in ten, but another choice of orbitals often changes a share by 10 to 60% of itself, and typically moves a centre by 0.1 eV, or by 0.3 for an early metal's d and 0.7 for a metal's p."}, "notes": ["Our DFT code projects the states on free atoms' orbitals, made orthogonal by Löwdin's method, and our own script averages over energy, so counts and shares are approximate.", "A shell's centre is the mean energy of the middle 80% of its filled states, over all its element's atoms, and its marks are the means around their 10% and 90% points. Its count includes its share of the bonds, so a formally empty shell has one too.", "What a shell has below the lowest energy that is counted, as in the 2s bands of N, O and F, is left out, so its count can be short.", "Energies are from the valence-band top, and states are counted down to −12 eV, or −17 for Sn 5s and Te 5s. A shell may have gaps between its marks, so its centre is a mean and needn't be a level. Weight in a distant band can pull a mark far out, and the centre too.", "The shares of the highest filled and the lowest empty state are means over any states that are degenerate with them. Those within 0.3 eV can differ, since a flatter band nearby can outweigh that state.", "The rest of the states lies in shells that aren't named, such as most elements' outer s, or in no orbital, as between the atoms.", "These states are calculated without spin–orbit coupling, which would split Sn 5p and Te 5p.", "The remaining notes are on the crystal's structure and ground state.", "Without spin–orbit coupling, a narrow gap in r²SCAN+rVV10 of a compound of Sb, Te, Hg or Tl can be too wide as well as too narrow.", "With spin–orbit coupling a gap in r²SCAN+rVV10 is usually too narrow, so it needn't be nearer the real one than the gap without."], "values": {"filled_shells": {"Sn 5s": {"electrons_per_atom": 1.9, "centre_eV": -6.41, "lower_mark_eV": -9.6, "upper_mark_eV": -1.3}, "Sn 5p": {"electrons_per_atom": 1.9, "centre_eV": -3.44, "lower_mark_eV": -9.2, "upper_mark_eV": -1.3}, "N 2p": {"electrons_per_atom": 3.0, "centre_eV": -7.92, "lower_mark_eV": -9.7, "upper_mark_eV": -6.7}, "Te 5s": {"electrons_per_atom": 1.8, "centre_eV": -11.43, "lower_mark_eV": -12.4, "upper_mark_eV": -7.5}, "Te 5p": {"electrons_per_atom": 4.3, "centre_eV": -2.89, "lower_mark_eV": -6.3, "upper_mark_eV": -1.0}}, "shares_within_0.3_eV_of_the_valence_band_top_percent": {"Te 5p": 55, "Sn 5s": 26, "Sn 5p": 13, "Te 5s": 1, "N 2p": 1, "the rest": 3}, "shares_within_0.3_eV_of_the_conduction_band_bottom_percent": {"Sn 5p": 82, "Te 5s": 8, "Te 5p": 4, "N 2p": 1, "Sn 5s": 1, "the rest": 4}, "shares_of_the_highest_filled_state_percent": {"Te 5p": 62, "Sn 5s": 30, "Sn 5p": 5, "the rest": 3}, "shares_of_the_lowest_empty_state_percent": {"Sn 5p": 86, "Te 5s": 8, "N 2p": 2, "the rest": 4}}, "structure": {"cell": {"a": 9.762, "b": 4.502, "c": 9.012, "beta": 102.69}, "sites": [["Sn", "4e", 0.1399, 0.2483, 0.4075], ["N", "4e", 0.4854, 0.0978, 0.9638], ["Te", "4e", 0.1641, 0.7505, 0.164]], "relaxed_in": "r²SCAN+rVV10", "starting_structure": "a calculated one from the Alexandria database"}, "ground_state": {"method": "r²SCAN+rVV10", "program": "our DFT code", "energy_above_hull_meV_per_atom": 77, "magnetic_order": "none"}, "run_times": {"this_property": ["Our DFT code, r²SCAN+rVV10 single point with density of states (12 atoms, 84 k-points, 504-point k-mesh for the density of states): 32 s on 16 vCPUs (AMD EPYC)."]}}